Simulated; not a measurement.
{"formula": "Na4Be2SnSi6O18·2H2O", "space_group": "C2/c", "property": "spin–orbit splittings at the band edges", "method": {"name": "r²SCAN with spin–orbit coupling", "program": "dft", "known_error": "In our tests on 11 semiconductors with no atom heavier than tellurium, r²SCAN's split-off energies were typically 5% under the measured ones (in Carrier and Wei, arXiv:cond-mat/0403409), while its gaps are usually too narrow, and its spin splittings have had only one test against measurement (Sakano et al., arXiv:1205.3005)."}, "notes": ["The bands, and so the gap, were made self-consistent with spin–orbit coupling, with no atom moved.", "The crystal has an inversion, which with time reversal keeps every level twofold, so no band's spins are split.", "The remaining notes are on the crystal's structure and ground state.", "The gap in r²SCAN is typically 20 to 30% too narrow, by our tests."], "values": {"r²SCAN_gap_without_the_coupling_eV": 5.0, "r²SCAN_gap_with_the_coupling_eV": 5.0, "valence_top_at": "Γ", "conduction_bottom_at": "Γ", "valence_spin_splitting_meV": 0, "valence_spin_splitting_coefficient_α_eV_Å": 0, "conduction_spin_splitting_meV": 0, "conduction_spin_splitting_coefficient_α_eV_Å": 0}, "structure": {"cell": {"a": 20.633, "b": 7.417, "c": 12.001, "beta": 117.33}, "sites": [["Na", "8f", 0.0535, 0.2328, 0.2002], ["Na", "8f", 0.243, 0.0592, 0.268], ["Be", "4e", 0, 0.5787, 0.25], ["Be", "4e", 0, 0.8936, 0.25], ["Sn", "4c", 0.25, 0.25, 0], ["H", "8f", 0.1847, 0.1389, 0.4168], ["H", "8f", 0.1881, 0.3447, 0.4015], ["Si", "8f", 0.1021, 0.0574, 0.9994], ["Si", "8f", 0.1041, 0.4645, 0.9939], ["Si", "8f", 0.1173, 0.24, 0.6968], ["O", "8f", 0.0398, 0.454, 0.3693], ["O", "8f", 0.0435, 0.0194, 0.3675], ["O", "8f", 0.0552, 0.2633, 0.7408], ["O", "8f", 0.0837, 0.2637, 0.0271], ["O", "8f", 0.1008, 0.0548, 0.6157], ["O", "8f", 0.1196, 0.4149, 0.6177], ["O", "8f", 0.1816, 0.231, 0.3559], ["O", "8f", 0.1819, 0.4553, 0.9909], ["O", "8f", 0.1858, 0.0528, 0.0203], ["O", "8f", 0.2, 0.2193, 0.8083]], "relaxed_in": "r²SCAN", "starting_structure": "a calculated one from the Materials Project"}, "ground_state": {"method": "r²SCAN", "program": "dft", "energy_above_hull_meV_per_atom": 0, "magnetic_order": "none"}, "notes_on_the_results": {"notes": ["Without the coupling, neither edge is a threefold level that lies clear of the other bands, so no split-off energy is given."]}, "run_times": {"this_property": ["r²SCAN+SOC single point with band energies (74 atoms, 12 k-points, with a search for the band edges over many further k-points): 2.2 min on 16 vCPUs (Intel Xeon)."]}}